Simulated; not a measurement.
{"formula": "TiSnO4", "space_group": "Cmmm", "property": "large polarons", "method": {"name": "r²SCAN, by Fröhlich's model and Feynman's solution of it, from the band masses, the Born charges and the vibrations at Γ", "program": "dft", "known_error": "In our tests on six simple semiconductors and halides, the electrons' coupling lay within 20% of the value that follows from measurements in five (listed by Devreese, arXiv:cond-mat/0004497) and was half of it in CuCl (whose measured phonon we took from memory), and holes, edges of d or f bands and compounds of Pb, Bi or Po weren't tested."}, "notes": ["Spin–orbit coupling is left out. Where an edge is made of the levels of Sn, other than s levels, it can change that carrier's mass severalfold, and the other values change with the mass.", "Masses are in electron masses, at the polar phonons' energy from each band edge, and α is the Fröhlich coupling. The model leaves out short-range forces, which can trap a carrier whatever its α.", "The remaining notes are on the crystal's structure and ground state.", "The gap in r²SCAN is typically 20 to 30% too narrow, by our tests."], "caution": "Some of these results are doubtful; see the notes after them.", "structure": {"cell": {"a": 6.619, "b": 6.643, "c": 3.071}, "sites": [["Ti", "2a", 0, 0, 0], ["Sn", "2c", 0.5, 0, 0.5], ["O", "4g", 0.2969, 0, 0], ["O", "4j", 0, 0.1871, 0.5]], "relaxed_in": "r²SCAN", "starting_structure": "a calculated one from the Materials Project"}, "values": {"electron_frohlich_coupling": null, "electron_polaron_binding_meV": null, "electron_polaron_mass_m_e": null, "hole_frohlich_coupling": null, "hole_polaron_binding_meV": null, "hole_polaron_mass_m_e": null, "mean_longitudinal_polar_phonon_meV": null}, "ground_state": {"method": "r²SCAN", "program": "dft", "energy_above_hull_meV_per_atom": 25, "magnetic_order": "none"}, "notes_on_the_results": {"notes": ["A vibration at Γ is imaginary, at 105i cm⁻¹, so the crystal would distort. That vibration's kinetic energy is 78% Ti and 13% O.", "ε∞ is 5.24. What follows is for the undistorted crystal, and leaves out any vibration that stays imaginary with the long wave's own field. By the others, 1/ε∞ − 1/ε₀, as a mean over directions, is 0.220, which is over 1/ε∞, as it can be only in an unstable crystal. The longitudinal polar modes that screen most lie between 4 and 97 meV. One mean stands for them only roughly. Of all this, only ε∞ counts as a value.", "Electrons, at Γ: the conductivity mass is 0.73, and α uses ⟨√m⟩² = 0.73. Summed over the polar modes, α is 4.41, and with a mean phonon of 37 meV the length √(ħ/2mω) is 11.8 Å. The polaron is bound by 174 meV, and its mass is 2.2. None of these numbers for the electrons counts as a value, since the crystal would distort.", "Holes, at Γ: the conductivity mass is 1.7, and α uses ⟨√m⟩² = 1.7. Summed over the polar modes, α is 6.56, and with a mean phonon of 38 meV the length √(ħ/2mω) is 7.8 Å. The polaron is bound by 281 meV, and its mass is 19. The polaron's binding and mass are unsure, since so strongly coupled a carrier may well trap itself and hop, which a large polaron's model doesn't describe. None of these numbers for the holes counts as a value, since the crystal would distort."]}, "run_times": {"this_property": ["r²SCAN DFPT Γ-point phonons, permittivity and Born charges with their ground state (6 atoms, 192 k-points, further k-points of its own for the field's response): 20 s on 4 vCPUs (Intel Xeon 6975P-C).", "r²SCAN single point with band energies (6 atoms, 128 k-points, bands at 56 k-points): 7 s on 4 vCPUs (AMD EPYC).", "Together these used 1.8 vCPU-minutes."]}}